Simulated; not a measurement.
{"formula": "C18H26F12HgN2P2S2", "space_group": "P-1", "property": "electric field gradients and quadrupole couplings", "method": {"name": "r²SCAN+rVV10", "program": "dft", "known_error": "These runs use's own PAW data, which differ from the ground state's."}, "notes": ["The gradients are for atoms at rest. Vzz is the tensor's principal value of largest size. A coupling is the size of eQVzz/h, for the isotope's tabulated quadrupole moment Q (Stone, IAEA, INDC(NDS)-0833, 2021). A site's number counts its element's sites in the structure's order.", "Spin–orbit coupling is left out, which can move the gradients at and beside Hg. In our tests it moved some heavy elements' by next to nothing, and Bi's in Bi₂Se₃ by over half.", "We haven't compared a gradient at Hg with measurement, so the known error doesn't cover it.", "Our tests had no ²H, and no ¹⁴N in a molecule. Where water or a CH₃, NH₃ or NH₄ group turns, a measured coupling is an average, and can be far smaller.", "The remaining notes are on the crystal's structure and ground state.", "In a crystal of molecules, the gap in r²SCAN+rVV10 was typically 35 to 45% narrower than by G₀W₀ in our tests."], "values": {"sites": {"N": {"Vzz_1e21_V_per_m2": 0.81, "asymmetry": 0.6, "isotope": "14N", "quadrupole_coupling_size_MHz": 0.402, "highest_NQR_line_MHz": 0.362}, "H1": {"Vzz_1e21_V_per_m2": 2.59, "asymmetry": 0.11, "isotope": "2H", "quadrupole_coupling_size_MHz": 0.179, "highest_NQR_line_MHz": 0.139}, "H2": {"Vzz_1e21_V_per_m2": 2.6, "asymmetry": 0.1, "isotope": "2H", "quadrupole_coupling_size_MHz": 0.18, "highest_NQR_line_MHz": 0.139}, "H3": {"Vzz_1e21_V_per_m2": 2.62, "asymmetry": 0.1, "isotope": "2H", "quadrupole_coupling_size_MHz": 0.181, "highest_NQR_line_MHz": 0.14}, "H4": {"Vzz_1e21_V_per_m2": 2.69, "asymmetry": 0.07, "isotope": "2H", "quadrupole_coupling_size_MHz": 0.186, "highest_NQR_line_MHz": 0.143}, "H5": {"Vzz_1e21_V_per_m2": 2.73, "asymmetry": 0.09, "isotope": "2H", "quadrupole_coupling_size_MHz": 0.189, "highest_NQR_line_MHz": 0.146}, "H6": {"Vzz_1e21_V_per_m2": 2.69, "asymmetry": 0.09, "isotope": "2H", "quadrupole_coupling_size_MHz": 0.186, "highest_NQR_line_MHz": 0.144}, "H7": {"Vzz_1e21_V_per_m2": 2.61, "asymmetry": 0.11, "isotope": "2H", "quadrupole_coupling_size_MHz": 0.18, "highest_NQR_line_MHz": 0.14}, "H8": {"Vzz_1e21_V_per_m2": 2.6, "asymmetry": 0.08, "isotope": "2H", "quadrupole_coupling_size_MHz": 0.18, "highest_NQR_line_MHz": 0.139}, "H9": {"Vzz_1e21_V_per_m2": 2.61, "asymmetry": 0.09, "isotope": "2H", "quadrupole_coupling_size_MHz": 0.181, "highest_NQR_line_MHz": 0.14}, "H10": {"Vzz_1e21_V_per_m2": 2.6, "asymmetry": 0.12, "isotope": "2H", "quadrupole_coupling_size_MHz": 0.18, "highest_NQR_line_MHz": 0.14}, "H11": {"Vzz_1e21_V_per_m2": 2.61, "asymmetry": 0.07, "isotope": "2H", "quadrupole_coupling_size_MHz": 0.181, "highest_NQR_line_MHz": 0.139}, "H12": {"Vzz_1e21_V_per_m2": 2.58, "asymmetry": 0.11, "isotope": "2H", "quadrupole_coupling_size_MHz": 0.179, "highest_NQR_line_MHz": 0.139}, "H13": {"Vzz_1e21_V_per_m2": 2.73, "asymmetry": 0.07, "isotope": "2H", "quadrupole_coupling_size_MHz": 0.189, "highest_NQR_line_MHz": 0.145}, "Hg": {"Vzz_1e21_V_per_m2": -75.9, "asymmetry": 0.25, "Vzz_axis": "towards a neighbouring S", "isotope": "201Hg", "quadrupole_coupling_size_MHz": 711, "highest_NQR_line_MHz": 359}, "C1": {"Vzz_1e21_V_per_m2": 4.54, "asymmetry": 0.03}, "C2": {"Vzz_1e21_V_per_m2": 2.89, "asymmetry": 0.09}, "C3": {"Vzz_1e21_V_per_m2": -2.82, "asymmetry": 0.46}, "C4": {"Vzz_1e21_V_per_m2": 3.03, "asymmetry": 0.22}, "C5": {"Vzz_1e21_V_per_m2": 2.93, "asymmetry": 0.1}, "C6": {"Vzz_1e21_V_per_m2": 4.38, "asymmetry": 0.05}, "C7": {"Vzz_1e21_V_per_m2": 4.44, "asymmetry": 0.05}, "C8": {"Vzz_1e21_V_per_m2": 3.1, "asymmetry": 0.21}, "C9": {"Vzz_1e21_V_per_m2": -3.19, "asymmetry": 0.68}, "P": {"Vzz_1e21_V_per_m2": 0.77, "asymmetry": 0.09}, "S": {"Vzz_1e21_V_per_m2": -21.2, "asymmetry": 0.67, "isotope": "33S", "quadrupole_coupling_size_MHz": 35.6, "highest_NQR_line_MHz": 19.1}, "F1": {"Vzz_1e21_V_per_m2": 18.8, "asymmetry": 0.05}, "F2": {"Vzz_1e21_V_per_m2": 18.8, "asymmetry": 0.01}, "F3": {"Vzz_1e21_V_per_m2": 18.8, "asymmetry": 0.02}, "F4": {"Vzz_1e21_V_per_m2": 18.7, "asymmetry": 0.02}, "F5": {"Vzz_1e21_V_per_m2": 18.7, "asymmetry": 0.03}, "F6": {"Vzz_1e21_V_per_m2": 18.9, "asymmetry": 0.03}}}, "structure": {"cell": {"a": 5.954, "b": 8.333, "c": 12.905, "alpha": 74.58, "beta": 81.85, "gamma": 87}, "sites": [["N", "2i", 0.3839, 0.6832, 0.6791], ["H", "2i", 0.0537, 0.6774, 0.6391], ["H", "2i", 0.0782, 0.7963, 0.7335], ["H", "2i", 0.0898, 0.5734, 0.7761], ["H", "2i", 0.1925, 0.5198, 0.0368], ["H", "2i", 0.3623, 0.552, 0.1905], ["H", "2i", 0.3725, 0.9513, 0.7592], ["H", "2i", 0.3654, 0.1696, 0.4329], ["H", "2i", 0.366, 0.4749, 0.3779], ["H", "2i", 0.3617, 0.5289, 0.5773], ["H", "2i", 0.3822, 0.9418, 0.6019], ["H", "2i", 0.3982, 0.4193, 0.7117], ["H", "2i", 0.3781, 0.8088, 0.5148], ["H", "2i", 0.4535, 0.0175, 0.0895], ["Hg", "1a", 0, 0, 0], ["C", "2i", 0.1305, 0.6831, 0.7096], ["C", "2i", 0.2893, 0.4166, 0.0808], ["C", "2i", 0.3107, 0.2671, 0.0509], ["C", "2i", 0.3871, 0.4353, 0.1685], ["C", "2i", 0.4358, 0.1362, 0.1096], ["C", "2i", 0.4512, 0.5268, 0.6455], ["C", "2i", 0.4503, 0.8278, 0.5833], ["C", "2i", 0.4657, 0.8463, 0.8033], ["C", "2i", 0.4921, 0.6969, 0.7737], ["P", "2i", 0.05, 0.8089, 0.3434], ["S", "2i", 0.1902, 0.2542, 0.9356], ["F", "2i", 0.0226, 0.9438, 0.228], ["F", "2i", 0.0386, 0.6591, 0.2865], ["F", "2i", 0.0607, 0.9593, 0.3993], ["F", "2i", 0.0744, 0.6744, 0.4579], ["F", "2i", 0.2233, 0.194, 0.6268], ["F", "2i", 0.3218, 0.8122, 0.3126]], "relaxed_in": "r²SCAN+rVV10", "starting_structure": "a measured one from the Crystallography Open Database"}, "ground_state": {"method": "r²SCAN+rVV10", "program": "dft", "energy_above_hull_meV_per_atom": 110, "magnetic_order": "none"}, "notes_on_the_results": {"notes": ["The remaining notes are on the crystal's structure and ground state.", "Its volume ends 6% smaller than in the measured structure from which it began. The calculation leaves out thermal and zero-point expansion."]}, "run_times": {"this_property": ["r²SCAN+rVV10 single point with electric field gradients (63 atoms, 80 k-points): 3.6 min on 4 vCPUs (Intel Xeon)."]}}